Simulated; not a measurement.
{"step": "CH3CNHC* → CH3CNC* + H*", "face": "Rh(111)", "about": "Part of a network of reactions for the thermal atomic layer deposition of Rh on itself. The slab was cut from the crystal at rev-vdW-DF2's lattice (a = 3.811 Å), and is 6.6 Å thick, with its lowest 50% of atoms held. In rev-vdW-DF2's tests of this slab with Cl, CO and an adatom, a finer k-mesh than the energies' moved an energy of adsorption by up to 0.01 eV (0.6%), a wider cell (where the site was the same) by 0.04 eV (2.1%), and more held layers by 0.06 eV (3.0%), where the percentages are of those energies' mean size. The clean slab has no moment in rev-vdW-DF2, but r²SCAN+rVV10 has a magnetic state that is 3 meV an atom lower, which isn't used.", "method": "Plane-wave PAW DFT in our DFT code. rev-vdW-DF2 made the structures and vibrations, from starts that learned potentials proposed, and r²SCAN+rVV10, optB88-vdW and RPBE are single points on those structures. optB88-vdW is close kin to rev-vdW-DF2, so their agreement shows little, and RPBE has no dispersion, so it binds large fragments too weakly. A star marks what is adsorbed. Each fragment is alone in its cell on a clean face, where a film that grows is crowded and rough. Energies are electronic, with no zero-point energy unless they say so. The slab is Rh64, with its lowest 32 atoms held, in a cell of 1.01 nm² by 22.5 Å, with a dipole correction. Its k-mesh is 2×2 shifted for structures and 3×3 shifted for energies, which are extrapolated from a Gaussian smearing of 0.2 eV. Each energy had a search for lower electronic states. rev-vdW-DF2's also tested for a magnet, and the other methods have spin only where it found one. Wavenumbers are with the slab held still, so by the reduced mass the stretch of a bond to one of its atoms is too low, by up to about half where that atom is much the lighter. Reactants and products are each at their lowest found, and apart, from runs that aren't among those timed here. Atoms count as bonded within 1.22 times the sum of their covalent radii plus 0.1 Å, and hollows of different stacking aren't told apart.", "search": "The learned potential PET-MAD began 18 scans and 40 guesses with the bonds half made, and refined the lowest, which it also tried at 24 other places. Another learned potential climbed from 32 copies of the lowest tops. DFT tried 3 of the lowest paths, and a lower one may exist. Moves between sites and conformers are taken to be faster than the step. One calculator jumped between all these structures, which is the likely cause of any warning on its trajectory's energy.", "known_errors": ["Against 15 barriers of small molecules on Ru, Rh, Ir and NiAl, derived from measurements (three are those of functionals that match molecular beams, one of them RPBE), the mean absolute error was 0.41 eV (46% of the mean size) in rev-vdW-DF2, 0.50 (55%) in r²SCAN+rVV10, 0.35 (39%) in optB88-vdW and 0.16 (18%) in RPBE. On average rev-vdW-DF2 put the 7 from the gas 0.56 eV (77%) too low, the 5 splittings on the surface 0.29 eV (31%) too low and the 3 recombinations 0.28 eV (22%) too high. In rev-vdW-DF2, 29 differences between them of over 0.2 eV (0.87 on average) were 58% off, and 86% had the right sign. So rev-vdW-DF2 missed our pass mark (0.2 eV and 25%, with differences under 50% off and 85% right in sign). RPBE met it. Trends between faces are barely tested. No measured case had a halogen, a precursor or a large ligand, or was on Mo or a silicide.", "A random 162 steps were searched again on PET-MAD alone, about three times as hard and from another seed. In rev-vdW-DF2 its top was over 0.1 eV lower (about 14% of a typical barrier) in 24, and that much higher in 11. Only 10 of the lower ones were converged saddles that lead to the products, and those were at most 0.5 eV lower.", "As a test of the program alone, VASP made r²SCAN+rVV10 single points on the same structures for 1099 steps of smaller fragments without spin. Its barriers differed from our DFT code's by a mean 0.004 eV (0.6% of their mean size), and by at most 0.03."], "outcome": "The top is a saddle that was converged on DFT's forces, with a negative curvature along its mode. DFT relaxations from its two sides gave the structures before and after it. Those could stop at 0.05 eV/Å, so either may be a shelf and no true minimum.", "top_above_the_reactants_eV": {"rev-vdW-DF2": 1.31, "r²SCAN+rVV10": 1.3, "optB88-vdW": 1.42, "RPBE": 1.52, "range": "0.22 eV, 16% of their mean size (0.12 eV without RPBE)"}, "reaction_energy_eV": {"rev-vdW-DF2": 0.09, "r²SCAN+rVV10": 0.01, "optB88-vdW": 0.11, "RPBE": 0.12, "range": "0.11 eV, of values near zero (0.10 eV without RPBE)", "signs": "too near zero to tell"}, "rates": {"about": "By transition-state theory, at kT/h over the highest in free energy of the top and the two sides, with no tunnelling, diffusion or count of equivalent paths. Where two fragments meet, a constant is per site, and is to be multiplied by both coverages. The adsorbate's atoms vibrate harmonically on a rigid slab, with imaginary modes and those under 50 cm⁻¹ raised to that, which understates the entropy of what is loosely bound.", "°C": [200, 300, 400], "forward": {"rev-vdW-DF2_zero_point_change_to_the_top_eV": -0.21, "rev-vdW-DF2_prefactor_over_the_top_at_300_°C_per_s": "2.9e+12", "log10_rate_constant_per_s": {"rev-vdW-DF2": [0.6, 2.7, 4.2], "r²SCAN+rVV10": [0.8, 2.9, 4.4], "optB88-vdW": [-0.6, 1.8, 3.4], "RPBE": [-1.6, 0.9, 2.7], "range": [2.4, 2.0, 1.7], "range_without_RPBE": [1.4, 1.1, 1.0]}}, "backward": {"rev-vdW-DF2_zero_point_change_to_the_top_eV": -0.03, "rev-vdW-DF2_prefactor_over_the_top_at_300_°C_per_s": "1.6e+12", "log10_rate_constant_per_s": {"rev-vdW-DF2": [-0.5, 1.7, 3.3], "r²SCAN+rVV10": [-1.2, 1.2, 2.8], "optB88-vdW": [-1.5, 0.9, 2.6], "RPBE": [-2.5, 0.1, 2.0], "range": [2.0, 1.6, 1.3], "range_without_RPBE": [1.0, 0.8, 0.7]}}}, "in_rev-vdW-DF2": {"apart": {"CH3CNHC*": "C to 3 Rh; C to 1 Rh", "CH3CNC*": "C to 3 Rh; C to 1 Rh", "H*": "H to 3 Rh"}, "along_the_path": {"before": {"eV_against_the_top_on_the_structures_mesh": -1.01, "parting_N2–H3_Å": 1.03, "bonded": "C to 3 Rh; N to 1 Rh; C to 2 Rh"}, "top": {"eV_against_the_top_on_the_structures_mesh": 0.0, "parting_N2–H3_Å": 1.51, "bonded": "C to 3 Rh; N to 1 Rh; H to 1 Rh; C to 2 Rh"}, "after": {"eV_against_the_top_on_the_structures_mesh": -0.87, "parting_N2–H3_Å": 2.82, "bonded": "C to 3 Rh; N to 1 Rh; H to 3 Rh; C to 2 Rh"}}, "at_the_top": {"bonds_to_the_slab_Å": {"C1–Rh(s)": [1.92, 2.0, 2.14], "N2–Rh(s)": [2.25], "H3–Rh(s)": [1.67], "C4–Rh(s)": [2.01, 2.13]}, "own_bonds_Å": {"C1–N2": 1.35, "N2–C4": 1.49, "C4–C5": 1.5, "C5–H6": 1.1, "C5–H7": 1.1, "C5–H8": 1.1}, "bader_charge_e": -0.4, "bader_charges_e": {"C1": 0.17, "N2": -0.9, "H3": 0.14, "C4": 0.07, "C5": 0.03, "H6": 0.03, "H7": 0.02, "H8": 0.04}, "work_function_eV": {"clean": 5.43, "with_it": 5.04}, "d_band_centre_of_the_bonded_atoms_when_clean_eV": -1.77, "largest_move_of_a_slab_atom_Å": 0.21, "wavenumbers_cm-1": "1093i 116 163 194 268 280 361 375 437 516 554 565 753 946 1017 1081 1215 1332 1394 1400 1630 2903 2968 2993", "structure_Å": "C1 0.00 0.00 1.28; N2 -0.60 -0.92 2.07; H3 -0.14 -2.30 1.64; C4 -2.01 -0.62 1.71; C5 -2.83 -0.28 2.92; H6 -2.36 0.54 3.48; H7 -3.86 0.02 2.64; H8 -2.88 -1.16 3.58; Rh(s) -0.01 -1.76 0.06; Rh(s) -1.48 0.76 0.17; Rh(s) 1.36 0.71 0.12; Rh(s) -2.73 -1.64 0.13"}}, "run_times": ["a search for a fragment's poses with the learned potential PET-MAD (72 atoms): 337 s on 16 vCPUs (AMD EPYC).", "a search for a step's saddles with the learned potential PET-MAD (72 atoms): 879 s on 16 vCPUs (AMD EPYC).", "rev-vdW-DF2 search for a saddle and its ends in our DFT code, with the learned potential PET-MAD choosing the steps (72 atoms): 1,206 s on 16 vCPUs (Intel Xeon).", "rev-vdW-DF2 relaxation of a slab in our DFT code (64 atoms): 27 s on 16 vCPUs (AMD EPYC).", "rev-vdW-DF2 single point on a slab in our DFT code, with a search for lower electronic states, 3 runs (64 to 72 atoms): 21 to 799 s each on 16 vCPUs (AMD EPYC, Intel Xeon).", "r²SCAN+rVV10 single point on a slab in our DFT code, with a search for lower electronic states, 2 runs (64 to 72 atoms): 103 to 536 s each on 16 vCPUs (AMD EPYC, Intel Xeon).", "optB88-vdW single point on a slab in our DFT code, with a search for lower electronic states, 2 runs (64 to 72 atoms): 43 to 132 s each on 16 vCPUs (AMD EPYC).", "RPBE single point on a slab in our DFT code, with a search for lower electronic states, 2 runs (64 to 72 atoms): 26 to 98 s each on 16 vCPUs (AMD EPYC, Intel Xeon).", "searches for saddles and their ends with a learned potential, and not DFT (72 atoms): 17 s on one shared H100.", "rev-vdW-DF2 force constants of an adsorbate by finite differences in our DFT code, 2 runs (72 atoms): 284 to 307 s each on 16 vCPUs (AMD EPYC)."]}